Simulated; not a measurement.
{"formula": "Ti2N2S", "space_group": "P6_3/mmc", "property": "surface energy and work function", "of": {"face": "(0 0 0 1)", "termination": "half a plane of S, with Ti at 1.82 Å beneath it as cut"}, "method": {"name": "r²SCAN on a slab", "program": "dft", "known_error": "In our r²SCAN tests, work functions were 0.2 eV too low on average and up to 0.7 (37 faces of 16 crystals), and five elements' mean surface energies within 21% of measurement; compounds' are untested."}, "notes": ["The surface stress is rough: in our test on one face of a metal, it went from 0.8 to 1.9 N/m with the mesh and the thickness.", "The cut leaves half of one plane on each side, and a face that ends in a whole plane can have very different values.", "The cut breaks 30.2 Ti–S (2.67 Å) bonds per nm², for the two new faces together.", "The slab is bare and stoichiometric. A learned potential (PET-OMat) chose its cut and starting positions, from which r²SCAN relaxed it. A reconstruction may have been missed, and no other thickness was tried."], "caution": "Some of these results are doubtful; see the notes after them.", "values": {"surface_energy_J_per_m2": 0.77, "work_function_eV": null, "tensile_surface_stress_averaged_over_directions_N_per_m": 0.3, "outer_atoms_move_out_from_slab_middle_A": {"S": -0.16}}, "structure": {"cell": {"a": 3.389, "c": 12.107}, "sites": [["Ti", "4f", "1/3", "2/3", 0.1001], ["N", "4f", "1/3", "2/3", 0.568], ["S", "2b", 0, 0, 0.25]], "relaxed_in": "r²SCAN", "starting_structure": "a calculated one from the Alexandria database", "slab": {"atoms": 20, "thickness_A": 12.1, "surface_cell": {"a": 3.39, "b": 5.87, "gamma": 90.0}}}, "ground_state": {"method": "r²SCAN", "program": "dft", "energy_above_hull_meV_per_atom": 34, "magnetic_order": "none"}, "notes_on_the_results": {"notes": ["The crystal has next to no gap, but the slab has one of 0.75 eV, and its Fermi level is taken at the middle of that. So its levels are unreliable, and aren't given as values.", "The remaining notes are on the crystal's structure and ground state.", "Learned potentials relaxed some other structures of this formula and put them higher, and DFT didn't calculate them, so one may still be lower.", "The ground state's bands, in r²SCAN, touch or overlap only slightly, and that functional can close a real gap."]}, "run_times": {"this_property": ["The learned potential PET-OMat, first guess at the structure, which DFT may not use (10 atoms): 8 s on 4 vCPUs (Intel Xeon).", "The learned potential PET-OMat, screening and relaxations of candidate slabs, 3 runs (at most 112 atoms): from 72 s (1 face) to 4.1 min (14 faces) on 16 vCPUs, summing to 7.2 min.", "r²SCAN relaxation in a fixed cell, 3 runs (cell with vacuum): from 23 s (20 atoms, 77 k-points, 6 steps) to 43 s (40 atoms, 33 k-points, 7 steps) on 16 vCPUs, summing to 99 s.", "r²SCAN single point, 4 runs: from 30 s (20 atoms, 160 k-points, cell with vacuum) to 70 s (40 atoms, 80 k-points, cell with vacuum) on 16 vCPUs (Intel Xeon), summing to 3.3 min.", "r²SCAN single point, 2 runs (10 atoms, 1,840 k-points): 1.8 to 2.7 min each on 4 vCPUs (Intel Xeon).", "r²SCAN single point with band energies, 3 runs (cell with vacuum): from 41 s (20 atoms, 160 k-points, bands at 37 k-points) to 56 s (40 atoms, 80 k-points, bands at 25 k-points) on 16 vCPUs, summing to 2.4 min.", "Together these used 4.2 vCPU-hours.", "These runs were for 3 cuts of its faces together."]}}